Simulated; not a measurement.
{"formula": "Ti2SnS", "space_group": "R3m", "property": "Mössbauer parameters", "of": {"nucleus": "119Sn"}, "method": {"name": "r²SCAN", "program": "dft", "known_error": "In our tests its isomer shifts missed 27 measured ones by 0.12 mm/s on average, and its splittings were typically a quarter off, and too large for tin(II)."}, "notes": ["The parameters are for atoms at rest. Velocities are for the γ ray of 23.87 keV. The splitting has the sign of eQVzz, for the excited level's tabulated quadrupole moment Q of −132 mb (Stone, IAEA, INDC(NDS)-0833, 2021).", "The hyperfine field rests on the calculated magnetic order, leaves out its orbital and dipolar parts, and isn't given as a value. At Sb in Pd₂MnSb it was 15% too large (Phys. Rev. C 13, OSTI 7362589).", "The isomer shift is against CaSnO₃ or SnO₂, from the density at the nucleus by a straight line that is fitted to the measured shifts of 27 sites. How well it ranks similar crystals hasn't been tested.", "Spin–orbit coupling is left out, which can move the gradients at and beside Sn. In our tests it moved some heavy elements' by next to nothing, and Bi's in Bi₂Se₃ by over half.", "The gradients are those of the magnetic state, whose order, uneven filling of the orbitals or slight distortion can give a site a gradient or an asymmetry that the structure's symmetry forbids."], "caution": "The crystal's structure or ground state is in some doubt; see the notes after the results.", "values": {"sites": {"Sn": {"isomer_shift_mm_per_s": 2.0, "quadrupole_splitting_mm_per_s": 1.78, "Vzz_1e21_V_per_m2": -21.5, "asymmetry": 0, "Vzz_axis": "along c", "contact_hyperfine_field_T": null}}}, "structure": {"cell": {"a": 3.456, "c": 20.465}, "sites": [["Ti", "3a", 0, 0, 0], ["Ti", "3a", 0, 0, 0.2063], ["Sn", "3a", 0, 0, 0.435], ["S", "3a", 0, 0, 0.6038]], "relaxed_in": "r²SCAN", "starting_structure": "a calculated one from the Alexandria database"}, "ground_state": {"method": "r²SCAN", "program": "dft", "energy_above_hull_meV_per_atom": 109, "magnetic_order": "antiferromagnetic", "kind_of_order_is_decided_in_this_method": false}, "notes_on_the_results": {"notes": ["At Sn the calculation gives a contact hyperfine field of size 0.5 T.", "By Löwdin's projections, Sn's valence shell holds 1.48 s and 2.96 p electrons, of which the p orbital along the axis of Vzz holds 1.19 electrons, and the two across it 0.89 each on average. These counts move charge from anions to cations, so they compare only between sites with like neighbours, and to about 0.03 electron. In our tests such counts followed large changes of a gradient, but not always those of about 10%. In a few test crystals an s electron was worth about +3.6 mm/s of shift, and a p electron −0.4.", "The remaining notes are on the crystal's structure and ground state.", "The magnetic order is undecided, since the lowest states are too close to rank with confidence. Only some starts reach its moments, and DFT often gives such a metal moments that the real one lacks, so this one's may not be real."]}, "run_times": {"this_property": ["r²SCAN single point with electric field gradients, 2 runs (8 atoms, spin-polarised): 64 s (1,568 k-points) and 2.1 min (2,888 k-points) on 16 vCPUs (AMD EPYC).", "r²SCAN single point (8 atoms, 1,600 k-points, spin-polarised): 66 s on 16 vCPUs (AMD EPYC).", "Together these used 68 vCPU-minutes."]}}